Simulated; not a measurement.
{"material": "β-Ga₂O₃/β-Al₀.₂₅Ga₁.₇₅O₃ on β-Al₀.₇₅Ga₁.₂₅O₃(−201)", "family": "junctions of β-Ga₂O₃'s alloys", "design": {"substrate": "beta-Al0.75Ga1.25O3", "face": "-201", "first": "beta-Ga2O3", "second": "beta-Al0.25Ga1.75O3"}, "junction": "β-Ga₂O₃/β-Al₀.₂₅Ga₁.₇₅O₃ on β-Al₀.₇₅Ga₁.₂₅O₃(−201)", "structure": "β-gallia", "substrate": "β-Al₀.₇₅Ga₁.₂₅O₃", "face": "(−201)", "method": {"program": "dft", "version": "0.2.0 for most permittivities and relaxations of superlattices", "settings": "PAW at 520 eV. Each layer is relaxed in r²SCAN as a strained bulk crystal. Its band edges are those of a dielectric-dependent hybrid, which is PBE0 with its share of exact exchange set once to the inverse of the layer's electronic permittivity in r²SCAN. r²SCAN adds the shifts from a finer k-mesh and from spin–orbit coupling. The potentials at the atoms of an r²SCAN superlattice line up the two layers, whose middles are held while the interfaces relax, and the barriers are the mean of its two interfaces'."}, "check_against_measurements": {"summary": "The barrier for electrons was compared with 10 measured junctions of β-(Al,Ga)₂O₃ on β-Ga₂O₃ (Bhuiyan et al., 2020, 2021 and 2023; Wakabayashi et al., 2018), each a valence offset from photoemission plus measured gaps, with up to 52% Al, which was rounded to eighths. Its mean error was 0.07 eV in a value and 0.12 eV in a change between two junctions, but nine of the ten come from one laboratory and are uncertain by 0.15 to 0.2 eV, and four are on (100), which isn't offered here since its calculated value depends by up to 0.2 eV on where the alloy's cell is cut. The barrier for holes, on which the type of alignment rests, failed its check, and the face's effect, alloys with In or more Al, other substrates and the gaps are unchecked.", "properties": {"barrier for electrons": {"bar": "met", "least_change_taken_as_resolved": "0.2 eV"}}, "failed": {"barrier for holes": "an error in a change of 0.133 eV, against a bar of 0.06 and 0.125 for predicting no change"}}, "warnings": "An alloy is one small ordered cell, the interfaces are undoped, and the atoms don't vibrate. Whether a layer could be grown, or would relax its strain, separate or take another structure, is untested.", "definitions": "The barrier for electrons is the second layer's conduction edge less the first's, and that for holes is the first's valence edge less the second's. Of the four methods, the last is the result, and the only one that the check against measurements speaks of. The substrate only sets the lattice in the plane. Strain is positive under tension, against a lattice that in an alloy is interpolated linearly between calculated ones.", "barriers_from_the_first_layer_into_the_second_eV": {"r²SCAN": {"electrons": 0.159, "holes": -0.02}, "HSE06": {"electrons": 0.148, "holes": -0.015}, "dielectric-dependent hybrid": {"electrons": 0.176, "holes": 0.034}, "that hybrid with spin–orbit coupling": {"electrons": 0.176, "holes": 0.034}}, "calculated_alignment": "between straddling and staggered, as one barrier is under 0.1 eV", "layers": [{"material": "β-Ga₂O₃", "is_an_ordered_model_of_an_alloy": false, "strains_along_the_cell_vectors_in_the_plane_percent": [-1.4, -1.58], "principal_strains_in_the_plane_percent": [-1.58, -1.4], "strain_along_the_growth_percent": 1.17, "mean_bonds_A": {"Ga–O": 1.984, "Ga–O in tetrahedra": 1.837}, "electronic_permittivity_r2scan": 3.75, "share_of_exact_exchange": 0.267, "orbitals_of_the_edges_r2scan": {"valence": {"O 2p": 0.987, "Ga 3d": 0.008}, "conduction": {"O 2s": 0.322, "O 2p": 0.009, "Ga 4s": 0.652, "Ga 4p": 0.017}}, "gap_eV": {"r²SCAN": 3.139, "HSE06": 4.302, "dielectric-dependent hybrid": 5.209, "that hybrid with spin–orbit coupling": 5.21}, "structure_before_relaxing_A": {"symbols": ["O", "O", "O", "O", "O", "O", "O", "O", "O", "O", "O", "O", "Ga", "Ga", "Ga", "Ga", "Ga", "Ga", "Ga", "Ga"], "cell": [[14.530355, 0.0, 0.0], [0.0, 2.991, 0.0], [3.457627, 0.0, 4.73315]], "positions": [[3.264056, 0.0, 1.027094], [10.529234, 1.4955, 1.027094], [12.893525, 0.0, 1.041293], [5.628347, 1.4955, 1.041293], [8.123327, 0.0, 1.254285], [15.388505, 1.4955, 1.254285], [9.864655, 0.0, 3.478865], [2.599477, 1.4955, 3.478865], [5.094457, 0.0, 3.691857], [12.359635, 1.4955, 3.691857], [14.723926, 0.0, 3.706056], [7.458748, 1.4955, 3.706056], [4.961067, 0.0, 0.028399], [12.226244, 1.4955, 0.028399], [13.026915, 0.0, 4.704751], [5.761738, 1.4955, 4.704751], [14.55381, 0.0, 1.822263], [7.288632, 1.4955, 1.822263], [3.434172, 0.0, 2.910887], [10.69935, 1.4955, 2.910887]]}, "structure_after_relaxing_A": {"symbols": ["O", "O", "O", "O", "O", "O", "O", "O", "O", "O", "O", "O", "Ga", "Ga", "Ga", "Ga", "Ga", "Ga", "Ga", "Ga"], "cell": [[14.530355, 0.0, 0.0], [0.0, 2.991, 0.0], [3.385148, 0.0, 4.745493]], "positions": [[3.241927, 0.0, 1.023039], [10.507105, 1.4955, 1.023039], [12.870599, 0.0, 1.058849], [5.605421, 1.4955, 1.058849], [8.100633, 0.0, 1.255758], [15.365811, 1.4955, 1.255758], [9.81487, 0.0, 3.489735], [2.549692, 1.4955, 3.489735], [5.044904, 0.0, 3.686644], [12.310082, 1.4955, 3.686644], [14.673576, 0.0, 3.722454], [7.408399, 1.4955, 3.722454], [4.978464, 0.0, 0.01005], [12.243641, 1.4955, 0.01005], [12.93704, 0.0, 4.735443], [5.671862, 1.4955, 4.735443], [14.509825, 0.0, 1.867754], [7.244648, 1.4955, 1.867754], [3.405678, 0.0, 2.877739], [10.670855, 1.4955, 2.877739]]}}, {"material": "β-Al₀.₂₅Ga₁.₇₅O₃", "is_an_ordered_model_of_an_alloy": true, "strains_along_the_cell_vectors_in_the_plane_percent": [-0.94, -1.06], "principal_strains_in_the_plane_percent": [-1.06, -0.94], "strain_along_the_growth_percent": 0.73, "mean_bonds_A": {"Al–O": 1.934, "Ga–O": 1.985, "Ga–O in tetrahedra": 1.839}, "electronic_permittivity_r2scan": 3.65, "share_of_exact_exchange": 0.274, "orbitals_of_the_edges_r2scan": {"valence": {"O 2p": 0.986, "Ga 3d": 0.007}, "conduction": {"O 2s": 0.316, "O 2p": 0.027, "Al 3s": 0.038, "Ga 4s": 0.603, "Ga 4p": 0.016}}, "gap_eV": {"r²SCAN": 3.279, "HSE06": 4.435, "dielectric-dependent hybrid": 5.419, "that hybrid with spin–orbit coupling": 5.419}, "structure_before_relaxing_A": {"symbols": ["O", "O", "O", "O", "O", "O", "O", "O", "O", "O", "O", "O", "Al", "Ga", "Ga", "Ga", "Ga", "Ga", "Ga", "Ga"], "cell": [[14.530355, 0.0, 0.0], [0.0, 2.991, 0.0], [3.433041, 0.0, 4.699491]], "positions": [[3.258721, 0.0, 1.01979], [10.523899, 1.4955, 1.01979], [12.888116, 0.0, 1.033888], [5.622938, 1.4955, 1.033888], [8.116812, 0.0, 1.245365], [15.38199, 1.4955, 1.245365], [9.846584, 0.0, 3.454126], [2.581407, 1.4955, 3.454126], [5.075281, 0.0, 3.665603], [12.340458, 1.4955, 3.665603], [14.704675, 0.0, 3.679702], [7.439497, 1.4955, 3.679702], [4.960919, 0.0, 0.028197], [12.226097, 1.4955, 0.028197], [13.002477, 0.0, 4.671294], [5.7373, 1.4955, 4.671294], [14.544344, 0.0, 1.809304], [7.279167, 1.4955, 1.809304], [3.419052, 0.0, 2.890187], [10.68423, 1.4955, 2.890187]]}, "structure_after_relaxing_A": {"symbols": ["O", "O", "O", "O", "O", "O", "O", "O", "O", "O", "O", "O", "Al", "Ga", "Ga", "Ga", "Ga", "Ga", "Ga", "Ga"], "cell": [[14.530355, 0.0, 0.0], [0.0, 2.991, 0.0], [3.390639, 0.0, 4.70547]], "positions": [[3.308941, -0.0, 0.99464], [10.498535, 1.4955, 1.032848], [12.885753, -0.0, 1.046234], [5.592701, 1.4955, 0.979456], [8.080588, -0.0, 1.257053], [15.396512, 1.4955, 1.236427], [9.763808, -0.0, 3.50522], [2.56544, 1.4955, 3.456443], [5.082587, -0.0, 3.635779], [12.285034, 1.4955, 3.662689], [14.670715, -0.0, 3.693401], [7.450061, 1.4955, 3.704212], [4.966899, -0.0, 0.004573], [12.237154, 1.4955, 0.017706], [12.924217, -0.0, 4.705011], [5.715327, 1.4955, 4.688907], [14.52828, -0.0, 1.839965], [7.205257, 1.4955, 1.847629], [3.42854, -0.0, 2.85318], [10.623593, 1.4955, 2.893329]]}}], "superlattice": {"thicknesses_A": {"β-Al₀.₂₅Ga₁.₇₅O₃": 14.1, "β-Ga₂O₃": 14.2}, "atoms_held": [1, 4, 7, 10, 13, 16, 19, 22, 25, 28, 31, 34, 37, 40, 43, 46, 49, 52, 55, 58, 61, 64, 67, 70, 73, 76, 79, 82, 85, 88, 91, 94, 97, 100, 103, 106, 109, 112, 115, 118], "structure_before_relaxing_A": {"symbols": ["O", "O", "O", "O", "O", "O", "O", "O", "O", "O", "O", "O", "O", "O", "O", "O", "O", "O", "O", "O", "O", "O", "O", "O", "O", "O", "O", "O", "O", "O", "O", "O", "O", "O", "O", "O", "Al", "Al", "Al", "Ga", "Ga", "Ga", "Ga", "Ga", "Ga", "Ga", "Ga", "Ga", "Ga", "Ga", "Ga", "Ga", "Ga", "Ga", "Ga", "Ga", "Ga", "Ga", "Ga", "Ga", "O", "O", "O", "O", "O", "O", "O", "O", "O", "O", "O", "O", "O", "O", "O", "O", "O", "O", "O", "O", "O", "O", "O", "O", "O", "O", "O", "O", "O", "O", "O", "O", "O", "O", "O", "O", "Ga", "Ga", "Ga", "Ga", "Ga", "Ga", "Ga", "Ga", "Ga", "Ga", "Ga", "Ga", "Ga", "Ga", "Ga", "Ga", "Ga", "Ga", "Ga", "Ga", "Ga", "Ga", "Ga", "Ga"], "cell": [[14.530355, 0.0, 0.0], [0.0, 2.991, 0.0], [5.797006, 0.0, 28.352889]], "positions": [[3.308941, 0.0, 0.99464], [6.69958, 0.0, 5.70011], [10.090219, 0.0, 10.40558], [10.498535, 1.4955, 1.032848], [13.889174, 1.4955, 5.738318], [2.749458, 1.4955, 10.443788], [12.885753, 0.0, 1.046234], [1.746037, 0.0, 5.751704], [5.136676, 0.0, 10.457174], [5.592701, 1.4955, 0.979456], [8.98334, 1.4955, 5.684926], [12.373979, 1.4955, 10.390396], [8.080588, 0.0, 1.257053], [11.471227, 0.0, 5.962523], [14.861866, 0.0, 10.667993], [0.866157, 1.4955, 1.236427], [4.256796, 1.4955, 5.941897], [7.647435, 1.4955, 10.647367], [9.763808, 0.0, 3.50522], [13.154447, 0.0, 8.21069], [16.545086, 0.0, 12.91616], [2.56544, 1.4955, 3.456443], [5.956079, 1.4955, 8.161913], [9.346718, 1.4955, 12.867383], [5.082587, 0.0, 3.635779], [8.473226, 0.0, 8.341249], [11.863865, 0.0, 13.046719], [12.285034, 1.4955, 3.662689], [15.675673, 1.4955, 8.368159], [4.535957, 1.4955, 13.073629], [14.670715, 0.0, 3.693401], [3.530999, 0.0, 8.398871], [6.921638, 0.0, 13.104341], [7.450061, 1.4955, 3.704212], [10.8407, 1.4955, 8.409682], [14.231339, 1.4955, 13.115152], [4.966899, 0.0, 0.004573], [8.357538, 0.0, 4.710043], [11.748177, 0.0, 9.415513], [12.237154, 1.4955, 0.017706], [1.097438, 1.4955, 4.723176], [4.488077, 1.4955, 9.428646], [12.924217, 0.0, 4.705011], [16.314856, 0.0, 9.410481], [5.17514, 0.0, 14.115951], [5.715327, 1.4955, 4.688907], [9.105966, 1.4955, 9.394377], [12.496605, 1.4955, 14.099847], [14.52828, 0.0, 1.839965], [3.388564, 0.0, 6.545435], [6.779203, 0.0, 11.250905], [7.205257, 1.4955, 1.847629], [10.595896, 1.4955, 6.553099], [13.986535, 1.4955, 11.258569], [3.42854, 0.0, 2.85318], [6.819179, 0.0, 7.55865], [10.209818, 0.0, 12.26412], [10.623593, 1.4955, 2.893329], [14.014232, 1.4955, 7.598799], [2.874516, 1.4955, 12.304269], [13.413844, 0.0, 15.139449], [16.798992, 0.0, 19.884942], [5.653785, 0.0, 24.630435], [6.148667, 1.4955, 15.139449], [9.533815, 1.4955, 19.884942], [12.918963, 1.4955, 24.630435], [8.512161, 0.0, 15.175259], [11.897309, 0.0, 19.920752], [15.282457, 0.0, 24.666245], [15.777338, 1.4955, 15.175259], [4.632131, 1.4955, 19.920752], [8.017279, 1.4955, 24.666245], [3.742195, 0.0, 15.372168], [7.127343, 0.0, 20.117661], [10.512491, 0.0, 24.863154], [11.007373, 1.4955, 15.372168], [14.392521, 1.4955, 20.117661], [17.777669, 1.4955, 24.863154], [5.456432, 0.0, 17.606145], [8.84158, 0.0, 22.351638], [12.226728, 0.0, 27.097131], [12.721609, 1.4955, 17.606145], [16.106757, 1.4955, 22.351638], [19.491905, 1.4955, 27.097131], [15.216821, 0.0, 17.803054], [18.601969, 0.0, 22.548547], [7.456762, 0.0, 27.29404], [7.951644, 1.4955, 17.803054], [11.336792, 1.4955, 22.548547], [14.72194, 1.4955, 27.29404], [10.315138, 0.0, 17.838864], [13.700286, 0.0, 22.584357], [17.085434, 0.0, 27.32985], [17.580316, 1.4955, 17.838864], [6.435109, 1.4955, 22.584357], [9.820257, 1.4955, 27.32985], [15.150381, 0.0, 14.12646], [4.005174, 0.0, 18.871953], [7.390322, 0.0, 23.617446], [7.885203, 1.4955, 14.12646], [11.270351, 1.4955, 18.871953], [14.655499, 1.4955, 23.617446], [8.578602, 0.0, 18.851853], [11.96375, 0.0, 23.597346], [15.348898, 0.0, 28.342839], [15.843779, 1.4955, 18.851853], [19.228927, 1.4955, 23.597346], [8.08372, 1.4955, 28.342839], [10.151387, 0.0, 15.984164], [13.536535, 0.0, 20.729657], [16.921683, 0.0, 25.47515], [17.416565, 1.4955, 15.984164], [6.271358, 1.4955, 20.729657], [9.656506, 1.4955, 25.47515], [13.577595, 0.0, 16.994149], [16.962743, 0.0, 21.739642], [5.817536, 0.0, 26.485135], [6.312417, 1.4955, 16.994149], [9.697565, 1.4955, 21.739642], [13.082713, 1.4955, 26.485135]]}, "structure_after_relaxing_A": {"symbols": ["O", "O", "O", "O", "O", "O", "O", "O", "O", "O", "O", "O", "O", "O", "O", "O", "O", "O", "O", "O", "O", "O", "O", "O", "O", "O", "O", "O", "O", "O", "O", "O", "O", "O", "O", "O", "Al", "Al", "Al", "Ga", "Ga", "Ga", "Ga", "Ga", "Ga", "Ga", "Ga", "Ga", "Ga", "Ga", "Ga", "Ga", "Ga", "Ga", "Ga", "Ga", "Ga", "Ga", "Ga", "Ga", "O", "O", "O", "O", "O", "O", "O", "O", "O", "O", "O", "O", "O", "O", "O", "O", "O", "O", "O", "O", "O", "O", "O", "O", "O", "O", "O", "O", "O", "O", "O", "O", "O", "O", "O", "O", "Ga", "Ga", "Ga", "Ga", "Ga", "Ga", "Ga", "Ga", "Ga", "Ga", "Ga", "Ga", "Ga", "Ga", "Ga", "Ga", "Ga", "Ga", "Ga", "Ga", "Ga", "Ga", "Ga", "Ga"], "cell": [[14.530355, 0.0, 0.0], [0.0, 2.991, 0.0], [5.797006, 0.0, 28.352889]], "positions": [[3.314812, -0.0, 0.981406], [6.69958, 0.0, 5.70011], [10.087739, -0.0, 10.405082], [10.496437, 1.4955, 1.024918], [13.889174, 1.4955, 5.738318], [2.754848, 1.4955, 10.431398], [12.884392, -0.0, 1.040286], [1.746037, 0.0, 5.751704], [5.133646, 0.0, 10.460369], [5.60381, 1.4955, 0.96464], [8.98334, 1.4955, 5.684926], [12.369937, 1.4955, 10.387244], [8.083592, -0.0, 1.248413], [11.471227, 0.0, 5.962523], [14.8647, 0.0, 10.671456], [0.869713, 1.4955, 1.233593], [4.256796, 1.4955, 5.941897], [7.644344, 1.4955, 10.644153], [9.762437, -0.0, 3.501631], [13.154447, 0.0, 8.21069], [16.599696, 0.0, 12.891905], [2.566545, 1.4955, 3.452786], [5.956079, 1.4955, 8.161913], [9.339795, 1.4955, 12.865801], [5.080068, -0.0, 3.63122], [8.473226, 0.0, 8.341249], [11.840133, 0.0, 13.063852], [12.281798, 1.4955, 3.66163], [15.675673, 1.4955, 8.368159], [4.567548, 1.4955, 13.073341], [14.669989, -0.0, 3.690484], [3.530999, 0.0, 8.398871], [6.934164, 0.0, 13.104264], [7.449171, 1.4955, 3.701213], [10.8407, 1.4955, 8.409682], [14.184364, 1.4955, 13.106825], [4.977937, -0.0, -0.006788], [8.357538, 0.0, 4.710043], [11.745423, -0.0, 9.412417], [12.235551, 1.4955, 0.008614], [1.097438, 1.4955, 4.723176], [4.489953, 1.4955, 9.421984], [12.92342, -0.0, 4.701392], [16.314856, 0.0, 9.410481], [5.194252, 0.0, 14.119653], [5.713, 1.4955, 4.684113], [9.105966, 1.4955, 9.394377], [12.460815, 1.4955, 14.122184], [14.528563, -0.0, 1.833493], [3.388564, 0.0, 6.545435], [6.778859, 0.0, 11.252559], [7.211485, 1.4955, 1.842663], [10.595896, 1.4955, 6.553099], [13.981847, 1.4955, 11.250337], [3.42618, -0.0, 2.842271], [6.819179, 0.0, 7.55865], [10.201493, -0.0, 12.263111], [10.622048, 1.4955, 2.886029], [14.014232, 1.4955, 7.598799], [2.920429, 1.4955, 12.282517], [13.407438, 0.0, 15.153077], [16.798992, 0.0, 19.884942], [5.656269, 0.0, 24.630959], [6.151375, 1.4955, 15.147689], [9.533815, 1.4955, 19.884942], [12.913583, 1.4955, 24.643356], [8.51385, 0.0, 15.180909], [11.897309, 0.0, 19.920752], [15.285803, -0.0, 24.662492], [15.766792, 1.4955, 15.189732], [4.632131, 1.4955, 19.920752], [8.021691, 1.4955, 24.669395], [3.740149, 0.0, 15.381281], [7.127343, 0.0, 20.117661], [10.510026, -0.0, 24.859929], [11.003348, 1.4955, 15.375125], [14.392521, 1.4955, 20.117661], [17.780813, 1.4955, 24.866288], [5.45838, 0.0, 17.610484], [8.84158, 0.0, 22.351638], [12.173117, -0.0, 27.123375], [12.720756, 1.4955, 17.610253], [16.106757, 1.4955, 22.351638], [19.498526, 1.4955, 27.098388], [15.219437, 0.0, 17.807484], [18.601969, 0.0, 22.548547], [7.47968, -0.0, 27.277654], [7.955203, 1.4955, 17.804215], [11.336792, 1.4955, 22.548547], [14.690889, 1.4955, 27.294647], [10.315957, 0.0, 17.841908], [13.700286, 0.0, 22.584357], [17.072942, -0.0, 27.329902], [17.581159, 1.4955, 17.841967], [6.435109, 1.4955, 22.584357], [9.86644, 1.4955, 27.338266], [15.139332, 0.0, 14.137946], [4.005174, 0.0, 18.871953], [7.392914, 0.0, 23.620649], [7.887137, 1.4955, 14.135308], [11.270351, 1.4955, 18.871953], [14.65398, 1.4955, 23.623565], [8.579397, 0.0, 18.855784], [11.96375, 0.0, 23.597346], [15.330381, -0.0, 28.339828], [15.846135, 1.4955, 18.85642], [19.228927, 1.4955, 23.597346], [8.119258, 1.4955, 28.320526], [10.151234, 0.0, 15.990778], [13.536535, 0.0, 20.729657], [16.922076, -0.0, 25.47343], [17.410484, 1.4955, 15.988781], [6.271358, 1.4955, 20.729657], [9.661512, 1.4955, 25.483055], [13.579853, 0.0, 17.005129], [16.962743, 0.0, 21.739642], [5.825519, 0.0, 26.486178], [6.313968, 1.4955, 17.001873], [9.697565, 1.4955, 21.739642], [13.037275, 1.4955, 26.507506]]}}, "run_times": ["r²SCAN relaxation of a strained layer in the DFT code, 2 runs (20 atoms): 29 to 37 s each on 16 vCPUs (AMD EPYC).", "r²SCAN bands and permittivity of a strained layer in the DFT code, 2 runs (20 atoms): 46 to 106 s each on 16 vCPUs (AMD EPYC).", "r²SCAN, HSE06, dielectric-dependent hybrid and spin–orbit levels of a strained layer in the DFT code, 2 runs (20 atoms): 46 to 56 s each on 16 vCPUs (AMD EPYC).", "r²SCAN relaxation of the superlattice (120 atoms): 194 s on 16 vCPUs (AMD EPYC)."]}